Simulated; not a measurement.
{"formula": "Cd2B2O5", "space_group": "P-1", "property": "point defect", "of": {"defect": "interstitial B"}, "method": {"name": "HSE06 supercell at one k-point, with the atoms held where r²SCAN left them after a search in PBEsol, and corrected for its size", "program": "VASP 6.6.1, with our DFT code for the band gap and the permittivities, and pydefect 0.10.1 for the correction"}, "notes": ["Charges from +3 to +1 were calculated, in a supercell of 90 atoms whose images lie 9.5 Å apart. There, at one mean-value k-point, away from Γ, VASP relaxed six defect structures with PBEsol, and then, with r²SCAN, the best at each charge that the defect held. A relaxation stops, often at its first step in the second functional, once it is predicted to gain under 4 meV more in the first or 8 meV in the second, and that gain is counted. One that runs out of steps may have up to 50 meV left. The size correction (after Kumagai and Oba) uses a static permittivity of 7.3 to 11.0 by axis.", "Only its likeliest places were calculated, so a lower one may have been missed. Only the nearest neighbours are listed, so longer bonds may be left out.", "The remaining notes are on the crystal's structure and ground state.", "The gap in r²SCAN is typically 20 to 30% too narrow, by our tests."], "caution": "Some of these results are doubtful; see the notes after them.", "values": {"host_band_gap_eV": 4.36, "stable_charges": null, "transition_levels": [{"charges": "+3/+1", "above_valence_band_eV": null, "below_conduction_band_eV": null}, {"charges": "+1/0", "above_valence_band_eV": null, "below_conduction_band_eV": null}]}, "structure": {"cell": {"a": 3.45, "b": 6.372, "c": 9.965, "alpha": 105.72, "beta": 90.78, "gamma": 91.82}, "sites": [["Cd", "2i", 0.2257, 0.3473, 0.0924], ["Cd", "2i", 0.2495, 0.7764, 0.6255], ["B", "2i", 0.3227, 0.8745, 0.1813], ["B", "2i", 0.3284, 0.3274, 0.656], ["O", "2i", 0.2007, 0.0802, 0.1981], ["O", "2i", 0.2569, 0.2922, 0.5177], ["O", "2i", 0.2713, 0.705, 0.0645], ["O", "2i", 0.2737, 0.524, 0.7495], ["O", "2i", 0.4767, 0.1527, 0.6999]], "relaxed_in": "r²SCAN", "starting_structure": "a measured one from the Crystallography Open Database"}, "ground_state": {"method": "r²SCAN", "program": "our DFT code", "energy_above_hull_meV_per_atom": 0, "magnetic_order": "none"}, "notes_on_the_results": {"notes": ["VASP then ran HSE06 on two of the defect's structures and on the perfect cell, with the atoms held. Those are the states that were stable in r²SCAN or might become so, and the hybrid hasn't tested any other charge. The valence-band top is the perfect cell's highest level, moved by r²SCAN's step from its k-point to the true top, and the gap of 4.4 eV is HSE06's by our DFT code.", "The study in r²SCAN has these doubts. No charge more negative than +1 was calculated. The defect may rearrange again to take more carriers, so which of those are stable isn't known. The hybrid ran only on its structures, so a level beside a charge of 0 isn't settled here either.", "As the Fermi level rises through the gap, the defect's charge seems to go from +3 to +1, then 0. (+3/+1) isn't settled: at a charge of +2, the search for a trapped electron found only one that has at most a quarter of its orbital on any one atom, and whose depth this method can't give. Such a carrier can still be a small polaron that one atom shares with its neighbours. By r²SCAN or r²SCAN+rVV10, with the self-interaction taken out, most that we examined had over two thirds of their orbital on seven atoms. Whatever that state's energy, the charges +3 and +1 cross 3.22 eV above the valence-band top and 1.13 eV below the conduction-band bottom. The charge of +1 may not be stable at all, since the state at a charge of +2 may lie lower. (+1/0) is shallow: no supercell had that charge, and a hydrogen-like model with a calculated band mass of 0.44 free-electron masses binds it by roughly 0.076 eV. No negative state was found to be stable in the gap.", "Counting from the valence-band top, the study from r²SCAN's energies, in the same gap, has (+3/+1) unsettled at 3.14 eV; (+1/0) shallow, about 0.076 eV from the conduction-band bottom by a hydrogen-like model. Not all of that study's levels are settled.", "At a charge of +3, it has 4 O at 1.44 to 1.50 Å, and 2 O atoms have moved 0.8 to 0.9 Å towards it. At a charge of +1, it has 2 O at 1.40 Å, and 2 O atoms have moved 1.1 Å off their sites.", "No run was made at a charge of 0, so a deeper state there isn't ruled out. No run was made at a negative charge, since the search stops where PBEsol shows no level of the defect's own for more electrons, so such a state isn't ruled out.", "HSE06 often makes so wide a gap too narrow, by a few tenths of an eV or, in the widest, by over 2 eV, so levels may lie further from one edge or both than is given, and one just inside the true gap may be missed."], "on_the_method": {"known_error": "This sort of defect wasn't checked systematically, but donors' levels deeper than 0.1 eV were 0.3 eV from measured ones on average, and anion vacancies' 0.5 eV."}}, "run_times": {"this_property": ["Our DFT code, r²SCAN single point (18 atoms, 48 k-points): 14 s on 4 vCPUs (Intel Xeon 6975P-C).", "Our DFT code, HSE06 single point with band energies (18 atoms, 30 k-points, bands at 1 k-point): 91 s on 16 vCPUs (Intel Xeon).", "Our DFT code, r²SCAN single point with band energies (18 atoms, 96 k-points, bands at 4 k-points): 32 s on 4 vCPUs (Intel Xeon 6975P-C).", "Our DFT code, r²SCAN DFPT Γ-point phonons, permittivity and Born charges with their ground state (18 atoms, 48 k-points, further k-points of its own for the field's response): 6 s on one H100 GPU.", "pydefect, finite-size charge corrections, 14 runs: 2 to 9 s each on 4 vCPUs, summing to 41 s.", "Its runs, timed or not, include those on the perfect crystal, and the semilocal search for the defect's structures."]}}